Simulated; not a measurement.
{"subject": "Diffusion of one Rh adatom at a B step (with a triangular microfacet) of Ir(111)", "series": ["Adatoms at a B step (with a triangular microfacet) of Ir(111), in which the adatom changes", "Rh adatoms at a B step (with a triangular microfacet) of metals' close-packed faces, in which the substrate's metal changes"], "substrate": "The cell has Ir₉₆ and one adatom, in 10.84 × 12.72 Å at 90°, and is 24.9 Å high. It was cut from the fcc crystal (a = 3.834 Å in r²SCAN+rVV10), with close-packed rows along x, and its lowest 48 atoms are held. The slab is the vicinal (3 3 2) face, whose straight steps have no kinks and lie only five or six rows apart. The clean slab was relaxed in each semilocal method, also from one random shake, which found nothing lower by over 0.02 eV. No other reconstruction was tried, whatever the real face does.", "method": {"r²SCAN+rVV10": "Plane-wave PAW in the DFT code, with a cutoff of 570 eV (the middle of a smooth one), 3 × 3 k-points centred on Γ, Gaussian smearing of 0.15 eV extrapolated to zero, and a dipole correction. Spin is collinear, with a free moment. Each site and saddle is converged to 0.03 eV/Å on DFT's own forces, and each saddle's DFT curvature along its path is negative or nearly zero, unless a doubt says otherwise. Forces had an SCF tolerance of 1e-6 eV an atom, which is looser than the default. Each energy had the default, and the program's search for lower electronic states.", "PBEsol": "Converged in the same way at its own lattice constant (-0.1%), with a cutoff of 420 eV. Its points began at r²SCAN+rVV10's, and it had no search of its own for other sites or paths.", "RPBE": "Converged in the same way at its own lattice constant (+1.4%), with a cutoff of 420 eV. Its points began at r²SCAN+rVV10's, and it had no search of its own for other sites or paths.", "search": "The learned potential PET-MAD-S v1.6.0, corrected to this case's 42 r²SCAN+rVV10 points, proposed the structures. From 19 unlike places it found 9 sites and traced 9 paths between sites, and 3 exchanges with one surface atom, of which DFT followed the lowest if it came within about 0.6 eV of the hops. Every energy here is DFT's, but which sites a saddle joins, and the stability of each point in other directions, rest on that corrected potential.", "left_out": "The energies have no zero-point or thermal part, and no spin–orbit coupling. The cell is neutral, and the surface has no defects but those named."}, "known_errors": ["Against 5 measured barriers along steps, r²SCAN+rVV10's median error is 35% (0.27 eV), and against 10 measured Ehrlich–Schwoebel barriers it is 0.15 eV (120% of their mean size), with 0.68 eV the worst. PBEsol's are 39% and 136%, and RPBE's 30% and 98%. Always guessing the median measured value would err by 18% and 0.05 eV (44%), so both miss our marks. It was noticed afterwards that one measured descent probably counts from a trap at the step's brink. Counted so, r²SCAN+rVV10's median error falls to 0.10 eV (85%), which still misses. Real steps have kinks, at which descent can be easier. On flat faces, mostly of metals, r²SCAN+rVV10's barriers have a median error of 26% against 87 measurements, which misses our mark of 20%.", "Against 26 measured adsorption energies of metal atoms, nearly all on metals, r²SCAN+rVV10's median error is 26% (0.53 eV; always guessing the measured median gives 15%), and it binds too strongly in 21. That misses our mark of 10%.", "A harder search from other starts, begun on another potential, was made for 7 random cases of this sort (1 slower one had not ended, and may do worse). It changed none of 27 barriers by over 0.03 eV, and 1 more had a value in only one of the searches. Rearranged structures are only met by chance, and it met one over 0.1 eV below the usual search's lowest in none of those cases.", "In 4 random cases at steps, one more layer with a finer k-mesh and more vacuum changed barriers by a mean of 0.02 eV (4% of their mean size) and at most 0.05 eV, and adsorption energies by a mean of 0.01 eV (1% or less of their mean size) and at most 0.01 eV. It changed one case's Ehrlich–Schwoebel barriers by more, from +0.09 to -0.06 eV by a hop, and from -0.07 to -0.16 by exchange. Wider terraces weren't tried. "], "meanings": "An adsorption energy is from the clean slab and the free atom, and is negative where the atom binds. The terrace's hop runs along the step, between the first and second rows behind the edge's own. A barrier for descending counts from the lowest site at the brink, or from the terrace's if the brink has none. An Ehrlich–Schwoebel barrier is the descent's saddle less that of the terrace's hop. In an exchange the adatom takes the place of an atom of the edge, and pushes it out to the step's foot. Exchange on the terrace and along the foot isn't covered, though on some (100) faces it is the terrace's easier move.", "doubts": ["Some of these results are doubtful; see the notes after them."], "energies_eV": {"barrier for hopping on the terrace": {"r²SCAN+rVV10": 0.238, "PBEsol": 0.251, "RPBE": 0.231}, "barrier for hopping along the step's foot": {"r²SCAN+rVV10": 0.735, "PBEsol": 0.748, "RPBE": 0.624}, "barrier for descending by a hop": {"r²SCAN+rVV10": 0.486, "PBEsol": 0.47, "RPBE": 0.41}, "Ehrlich–Schwoebel barrier, by a hop": {"r²SCAN+rVV10": 0.108, "PBEsol": 0.062, "RPBE": 0.015}, "barrier for descending by exchange": {"r²SCAN+rVV10": 0.796, "PBEsol": 0.81, "RPBE": 0.869}, "Ehrlich–Schwoebel barrier, by exchange": {"r²SCAN+rVV10": 0.418, "PBEsol": 0.402, "RPBE": 0.473}, "energy at the step's foot, from the terrace": {"r²SCAN+rVV10": -1.052, "PBEsol": -1.099, "RPBE": -0.815}, "adsorption energy at the step's foot": {"r²SCAN+rVV10": -5.574, "PBEsol": -6.388, "RPBE": -4.82}}, "agreement_between_methods": ["The barrier for hopping along the step's foot spans 0.124 eV among these 3 methods, or 18% of their mean size.", "The adsorption energy at the step's foot spans 1.568 eV among these 3 methods, or 28% of their mean size.", "Of descent by a hop and descent by exchange, descent by a hop is lower in r²SCAN+rVV10, PBEsol and RPBE.", "They agree on the sign of each energy that more than one of them gives."], "rates_per_second": {"about": "At 25, 100, 250 and 400 °C, for crossing one copy of that saddle from the site that its barrier counts from, by transition-state theory with no tunnelling or recrossing. Every method takes r²SCAN+rVV10's prefactors, which treat the adatom alone, on a held slab, as a quantum harmonic oscillator. The prefactors haven't been checked against measurements, and an error of 0.1 eV in a barrier changes a rate 49-fold at 25 °C and 5.6-fold at 400 °C.", "hopping on the terrace": {"prefactor": "2.1e12, 2.1e12, 2.1e12, 2.1e12 (from vibrations of 2.3, 2.8 and 6.2 THz at the site, and 3.2 and 5.9 THz across the saddle)", "r²SCAN+rVV10": "2.0e8, 1.3e9, 1.1e10, 3.5e10", "PBEsol": "1.2e8, 8.6e8, 8.0e9, 2.8e10", "RPBE": "2.6e8, 1.6e9, 1.3e10, 3.9e10", "fastest_over_slowest": "2.2, 1.9, 1.6, 1.4"}, "hopping along the step's foot": {"prefactor": "1.2e12, 1.2e12, 1.2e12, 1.2e12 (from vibrations of 1.6, 3.3 and 6.0 THz at the site, and 5.1 and 5.2 THz across the saddle)", "r²SCAN+rVV10": "4.4e-1, 1.4e2, 9.8e4, 3.7e6", "PBEsol": "2.7e-1, 9.3e1, 7.4e4, 3.0e6", "RPBE": "3.3e1, 4.4e3, 1.2e6, 2.5e7", "fastest_over_slowest": "1.2e2, 47, 16, 8.5"}, "descending by a hop": {"prefactor": "1.9e12, 1.9e12, 1.9e12, 1.9e12 (from vibrations of 2.4, 3.1 and 6.4 THz at the site, and 4.1 and 6.0 THz across the saddle)", "r²SCAN+rVV10": "1.2e4, 5.2e5, 4.0e7, 4.4e8", "PBEsol": "2.2e4, 8.6e5, 5.7e7, 5.8e8", "RPBE": "2.3e5, 5.6e6, 2.2e8, 1.6e9", "fastest_over_slowest": "19, 11, 5.4, 3.7"}, "descending by exchange": {"prefactor": "2.1e12, 2.1e12, 2.1e12, 2.1e12 (assumed to be that for hopping on the terrace, so these rates may be tenfold off or more)", "r²SCAN+rVV10": "7.4e-2, 3.7e1, 4.5e4, 2.3e6", "PBEsol": "4.3e-2, 2.4e1, 3.3e4, 1.8e6", "RPBE": "4.3e-3, 3.9e0, 8.9e3, 6.5e5", "fastest_over_slowest": "17, 9.7, 5, 3.5"}}, "sites_and_saddles_in_r²SCAN+rVV10": {"terrace site": {"nearest_neighbours_A": "1 Ir at 2.48, 1 Ir at 2.49, 1 Ir at 2.52", "distance_beyond_the_edge's_row_A": -2.94, "height_over_the_edge's_row_A": 2.02, "most_displaced_atom_of_the_slab": "Ir, by 0.07 Å", "adatom's_Bader_charge_e": 0.11, "adatom's_Hirshfeld_moment_muB": 0.62, "cell's_moment_muB": 1.43, "change_in_the_work_function_eV": -0.46, "atoms_around_the_adatom_A": "Rh 0.00 0.00 0.00; Ir 1.40 1.03 -1.78; Ir -1.40 1.03 -1.78; Ir 0.00 -1.29 -2.17; Ir 0.00 3.26 -1.46; Ir 2.73 -1.26 -2.22; Ir -2.73 -1.26 -2.22"}, "saddle on the terrace": {"energy_over_the_terrace_site_eV": 0.238, "nearest_neighbours_A": "2 Ir at 2.44", "distance_beyond_the_edge's_row_A": -3.39, "height_over_the_edge's_row_A": 2.03, "most_displaced_atom_of_the_slab": "Ir, by 0.10 Å", "adatom's_Bader_charge_e": 0.14, "adatom's_Hirshfeld_moment_muB": 1.04, "cell's_moment_muB": 1.88, "change_in_the_work_function_eV": -0.47, "adatom's_rough_share_of_the_motion_along_the_path": 0.95, "atoms_around_the_adatom_A": "Rh 0.00 0.00 0.00; Ir 0.74 -0.87 -2.15; Ir -0.71 1.56 -1.74; Ir 2.01 1.45 -1.72; Ir -2.01 -0.80 -2.11; Ir 0.69 3.73 -1.39; Ir -0.68 -3.14 -2.56; Ir -3.41 1.47 -1.76; Ir 3.42 -0.81 -2.15"}, "site at the brink": {"energy_over_the_terrace_site_eV": -0.14, "nearest_neighbours_A": "2 Ir at 2.46, 1 Ir at 2.59", "distance_beyond_the_edge's_row_A": -0.48, "height_over_the_edge's_row_A": 1.99, "most_displaced_atom_of_the_slab": "Ir, by 0.08 Å", "adatom's_Bader_charge_e": 0.06, "adatom's_Hirshfeld_moment_muB": 0.71, "cell's_moment_muB": 1.17, "change_in_the_work_function_eV": -0.47, "atoms_around_the_adatom_A": "Rh 0.00 0.00 0.00; Ir -1.42 0.81 -1.83; Ir 1.42 0.81 -1.83; Ir 0.00 -1.40 -2.18; Ir 2.73 -1.42 -2.24; Ir -2.73 -1.42 -2.24"}, "saddle of the descent by a hop": {"energy_over_the_terrace_site_eV": 0.346, "nearest_neighbours_A": "1 Ir at 2.36, 1 Ir at 2.37", "distance_beyond_the_edge's_row_A": 1.14, "height_over_the_edge's_row_A": 1.5, "most_displaced_atom_of_the_slab": "Ir, by 0.15 Å", "adatom's_Bader_charge_e": 0.05, "adatom's_Hirshfeld_moment_muB": 0.67, "cell's_moment_muB": 1.21, "change_in_the_work_function_eV": -0.36, "adatom's_rough_share_of_the_motion_along_the_path": 0.99, "atoms_around_the_adatom_A": "Rh 0.00 0.00 0.00; Ir -1.50 -0.84 -1.63; Ir 1.50 -0.84 -1.63; Ir 0.00 0.45 -3.51; Ir 0.00 -3.06 -2.02; Ir -1.35 2.76 -3.22; Ir 1.35 2.76 -3.22; Ir -2.71 0.47 -3.52; Ir 2.71 0.47 -3.52; Ir -4.08 -0.87 -1.68; Ir 4.09 -0.87 -1.68"}, "saddle of the descent by exchange": {"energy_over_the_terrace_site_eV": 0.656, "nearest_neighbours_A": "1 Ir at 2.40, 1 Ir at 2.51, 1 Ir at 2.58, 1 Ir at 2.85", "distance_beyond_the_edge's_row_A": -0.48, "height_over_the_edge's_row_A": 1.2, "most_displaced_atom_of_the_slab": "Ir, by 1.51 Å, with its neighbours 1 Rh at 2.40, 1 Ir at 2.45, 1 Ir at 2.60, 1 Ir at 2.67, 1 Ir at 2.74 Å", "adatom's_Bader_charge_e": 0.06, "adatom's_Hirshfeld_moment_muB": 0.65, "cell's_moment_muB": 1.7, "change_in_the_work_function_eV": -0.12, "adatom's_rough_share_of_the_motion_along_the_path": 0.4, "atoms_around_the_adatom_A": "Rh 0.00 0.00 0.00; Ir 0.36 2.17 -0.96; Ir -1.30 -1.57 -1.45; Ir 1.48 -1.54 -1.44; Ir -2.56 0.68 -1.05; Ir 2.70 0.76 -1.08; Ir 0.10 -0.36 -3.45; Ir -1.27 1.97 -2.98; Ir 1.54 1.97 -3.10"}, "site at the step's foot": {"energy_over_the_terrace_site_eV": -1.052, "nearest_neighbours_A": "1 Ir at 2.53, 2 Ir at 2.65, 2 Ir at 2.68", "distance_beyond_the_edge's_row_A": 2.35, "height_over_the_edge's_row_A": -0.0, "most_displaced_atom_of_the_slab": "Ir, by 0.08 Å", "adatom's_Bader_charge_e": 0.08, "adatom's_Hirshfeld_moment_muB": 0.0, "change_in_the_work_function_eV": -0.13, "atoms_around_the_adatom_A": "Rh 0.00 0.00 0.00; Ir 0.00 -1.02 -2.31; Ir -1.35 -2.25 -0.40; Ir 1.35 -2.25 -0.40; Ir -1.36 1.29 -1.91; Ir 1.36 1.29 -1.91; Ir -2.74 -1.00 -2.27; Ir 2.74 -1.00 -2.27; Ir 0.00 3.59 -1.54"}, "saddle along the step's foot": {"energy_over_the_terrace_site_eV": -0.317, "nearest_neighbours_A": "1 Ir at 2.41, 1 Ir at 2.44, 2 Ir at 2.81", "distance_beyond_the_edge's_row_A": 2.34, "height_over_the_edge's_row_A": 0.03, "most_displaced_atom_of_the_slab": "Ir, by 0.09 Å", "adatom's_Bader_charge_e": 0.13, "adatom's_Hirshfeld_moment_muB": 0.0, "change_in_the_work_function_eV": -0.17, "adatom's_rough_share_of_the_motion_along_the_path": 0.98, "atoms_around_the_adatom_A": "Rh 0.00 0.00 0.00; Ir 0.00 -2.38 -0.40; Ir 0.00 1.37 -2.02; Ir -1.36 -0.98 -2.25; Ir 1.36 -0.98 -2.25; Ir -2.73 -2.31 -0.41; Ir 2.73 -2.31 -0.41; Ir -2.72 1.33 -1.98; Ir 2.72 1.33 -1.98; Ir -1.36 3.61 -1.59; Ir 1.36 3.61 -1.59"}}, "clean_surface": {"work_function_eV": {"r²SCAN+rVV10": 5.41, "PBEsol": 5.41, "RPBE": 5.15}}, "free_atom": {"moment_muB": {"r²SCAN+rVV10": 3.0, "PBEsol": 3.0, "RPBE": 3.0}}, "notes_on_the_results": {"doubts": ["For the clean slab, the program warned in r²SCAN+rVV10 that it couldn't rule out a lower magnetic state.", "For the terrace site, site at the step's foot and saddle along the step's foot, the program warned in r²SCAN+rVV10 that it couldn't confirm the electronic state as the lowest."]}, "run_times": ["r²SCAN+rVV10 relaxation of a bulk metal in the DFT code (1 atoms): 12 s on 8 vCPUs (AMD EPYC).", "r²SCAN+rVV10 relaxation of a clean slab (96 atoms): 2,454 s on 16 vCPUs (AMD EPYC).", "search for sites and paths on the learned potential PET-MAD-S v1.6.0 (97 atoms): 239 s on 8 vCPUs (Intel Xeon).", "r²SCAN+rVV10 single points that steer the search in the DFT code, 4 runs (97 atoms): 571 to 1,803 s each on 16 vCPUs (AMD EPYC, Intel Xeon, Intel Xeon Platinum 8488C).", "r²SCAN+rVV10 single points that steer the search in the DFT code, 5 runs (97 atoms): 19 to 55 s each on one H100.", "search for sites and paths on the learned potential PET-MAD-S v1.6.0, corrected to the DFT points so far, 6 runs (97 atoms): 300 to 543 s each on 8 vCPUs (AMD EPYC, Intel Xeon).", "r²SCAN+rVV10 points that settle a minimum, and its search for lower states, in the DFT code, 4 runs (97 atoms): 72 to 205 s each on one H100.", "r²SCAN+rVV10 points that settle a saddle, and its search for lower states, in the DFT code, 5 runs (97 atoms): 99 to 204 s each on one H100.", "r²SCAN+rVV10 single point of a clean slab, with the search for lower states, in the DFT code (96 atoms): 2,422 s on 16 vCPUs (AMD EPYC).", "r²SCAN+rVV10 states of a free atom in the DFT code (1 atoms): 56 s on 8 vCPUs (AMD EPYC).", "r²SCAN+rVV10 single points for the adatom's vibrations in the DFT code, 6 runs (97 atoms): 33 to 96 s each on one H100.", "PBEsol relaxation of a bulk metal in the DFT code (1 atoms): 8 s on 8 vCPUs (AMD EPYC).", "PBEsol relaxation of a clean slab, 2 runs (96 atoms): 67 to 348 s each on 16 vCPUs (AMD EPYC).", "PBEsol single point of a clean slab, with the search for lower states, in the DFT code (96 atoms): 370 s on 16 vCPUs (AMD EPYC).", "PBEsol states of a free atom in the DFT code (1 atoms): 15 s on 8 vCPUs (AMD EPYC).", "PBEsol points that settle a saddle, and its search for lower states, in the DFT code, 5 runs (97 atoms): 44 to 87 s each on one H100.", "PBEsol points that settle a minimum, and its search for lower states, in the DFT code, 3 runs (97 atoms): 42 to 51 s each on one H100.", "RPBE relaxation of a bulk metal in the DFT code (1 atoms): 9 s on 8 vCPUs (AMD EPYC).", "RPBE relaxation of a clean slab, 2 runs (96 atoms): 52 to 372 s each on 16 vCPUs (AMD EPYC).", "RPBE single point of a clean slab, with the search for lower states, in the DFT code (96 atoms): 360 s on 16 vCPUs (AMD EPYC).", "RPBE states of a free atom in the DFT code (1 atoms): 13 s on 8 vCPUs (AMD EPYC).", "RPBE points that settle a saddle, and its search for lower states, in the DFT code, 5 runs (97 atoms): 42 to 80 s each on one H100.", "RPBE points that settle a minimum, and its search for lower states, in the DFT code, 3 runs (97 atoms): 47 to 56 s each on one H100."]}